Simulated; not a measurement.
{"fragment": "CH3CHCHC", "formula": "C4H5", "face": "CoSi₂(111)", "about": "Part of a network of reactions for the thermal atomic layer deposition of CoSi2 on itself. The slab was cut from the crystal at rev-vdW-DF2's lattice (a = 5.349 Å), and is 10.7 Å thick, with its lowest 50% of atoms held and Si outermost. In rev-vdW-DF2 it had the lowest surface energy of 18 endings of 9 low-index faces that aren't polar, each in its smallest cell, at chemical potentials midway between those of the film's equilibria with its two neighbouring solids. In rev-vdW-DF2's tests of this slab with Cl, CO and an adatom, a finer k-mesh than the energies' moved an energy of adsorption by up to 0.02 eV (1.6%), a wider cell (where the site was the same) by 0.01 eV (1.2%), and more held layers by 0.09 eV (7.5%), where the percentages are of those energies' mean size.", "method": "Plane-wave PAW DFT. rev-vdW-DF2 made the structures and vibrations, from starts that learned potentials proposed, and r²SCAN+rVV10, optB88-vdW and RPBE are single points on those structures. optB88-vdW is close kin to rev-vdW-DF2, so their agreement shows little, and RPBE has no dispersion, so it binds large fragments too weakly. A star marks what is adsorbed. Each fragment is alone in its cell on a clean face, where a film that grows is crowded and rough. Energies are electronic, with no zero-point energy unless they say so. The slab is Co36Si72, with its lowest 54 atoms held, in a cell of 1.12 nm² by 27.5 Å, with a dipole correction. Its k-mesh is 2×2 shifted for structures and 3×3 shifted for energies, which are extrapolated from a Gaussian smearing of 0.2 eV. Each energy had a search for lower electronic states. rev-vdW-DF2's also tested for a magnet, and the other methods have spin only where it found one. Free molecules and solids were relaxed in rev-vdW-DF2 too, in cells and meshes of their own, and each method has one cutoff for them and the slab. Atoms count as bonded within 1.22 times the sum of their covalent radii plus 0.1 Å, and hollows of different stacking aren't told apart. Wavenumbers are with the slab held still, so by the reduced mass the stretch of a bond to one of its atoms is too low, by up to about half where that atom is much the lighter.", "search": "The learned potential PET-MAD relaxed 112 starts, which were made by docking it at random sites. It then tried 64 changes to the lowest. Another learned potential relaxed 144 more starts. DFT relaxed 2 of the proposed structures.", "known_errors": ["Against 9 binding energies of H, O and small molecules on Ru, Rh and Ir, derived from measurements, the mean absolute error was 0.33 eV (29% of the mean size) in rev-vdW-DF2, 0.49 (43%) in r²SCAN+rVV10, 0.33 (29%) in optB88-vdW and 0.29 (25%) in RPBE. In rev-vdW-DF2, all of them were too strong. RPBE's error is mostly that of NH₃ and two alkanes, which it binds too weakly or not at all. In rev-vdW-DF2, 7 differences between them of over 0.2 eV (0.61 on average) were 25% off, and 100% had the right sign. So rev-vdW-DF2 missed our pass mark (0.2 eV and 25%, with differences under 50% off and 85% right in sign). Trends between faces are barely tested. No measured case had a halogen, a precursor or a large ligand, or was on Mo or a compound.", "A random 75 early fragments were searched again, about three times as hard and from another seed. In rev-vdW-DF2 that found a state over 0.1 eV lower (3% of a mean formation energy) in 6 of them, by at most 0.8 eV. The larger ones among them had had about 50 to 65 starts on PET-MAD, where later ones have 112."], "first_starts_that_became_something_else_on_PET-MAD": {"cyclo[CCH(CH3)CH]*": 3}, "formation_energy_eV": {"reaction": "4 CH4(g) → CH3CHCHC* + 5.5 H2(g)", "rev-vdW-DF2": 4.15, "r²SCAN+rVV10": 4.53, "optB88-vdW": 4.12, "RPBE": 5.34, "range": "1.22 eV, 27% of their mean size (0.41 eV without RPBE)", "signs": "agree"}, "in_rev-vdW-DF2": {"bonded": "C to 1 Co and 1 Si; C to 1 Si", "bonds_to_the_slab_Å": {"C1–Si(s)": [1.82], "C1–Co(s)": [1.95], "C4–Si(s)": [1.96]}, "own_bonds_Å": {"C1–C2": 1.34, "C2–H3": 1.1, "C2–C4": 1.5, "C4–H5": 1.11, "C4–C6": 1.52, "C6–H7": 1.1, "C6–H8": 1.1, "C6–H9": 1.1}, "bader_charge_e": -1.42, "bader_charges_e": {"C1": -0.98, "C2": -0.01, "H3": 0.04, "C4": -0.53, "H5": 0.03, "C6": 0.03, "H7": 0.0, "H8": 0.0, "H9": -0.0}, "work_function_eV": {"clean": 5.15, "with_it": 4.75}, "d_band_centre_of_the_bonded_atoms_when_clean_eV": -1.26, "largest_move_of_a_slab_atom_Å": 0.16, "poses_and_their_eV_above_it_on_the_structures_mesh": [["C to 1 Co and 1 Si; C to 1 Si", 0.0], ["C to 1 Co and 1 Si; C to 1 Si", 0.04]], "structure_Å": "C1 0.00 0.00 1.12; C2 -0.04 0.86 2.15; H3 0.64 0.77 3.01; C4 -0.94 2.06 2.06; H5 -1.99 1.77 2.21; C6 -0.56 3.24 2.95; H7 -1.20 4.11 2.74; H8 -0.69 2.97 4.01; H9 0.48 3.54 2.79; Co(s) -0.89 0.11 -0.61; Si(s) 1.10 -1.06 0.13; Si(s) -0.90 2.35 0.11"}, "run_times": ["a search for a fragment's poses with the learned potential PET-MAD (117 atoms): 979 s on 16 vCPUs (Intel Xeon).", "relaxations with a learned potential, and not DFT (117 atoms): 20 s on one shared H100.", "rev-vdW-DF2 relaxation of a slab, 3 runs (108 to 117 atoms): 32 to 100 s each on 16 vCPUs (AMD EPYC).", "rev-vdW-DF2 single point on a slab, with a search for lower electronic states, 3 runs (108 to 117 atoms): 19 to 682 s each on 16 vCPUs (AMD EPYC, Intel Xeon).", "r²SCAN+rVV10 single point on a slab, with a search for lower electronic states, 2 runs (108 to 117 atoms): 115 to 192 s each on 16 vCPUs (AMD EPYC).", "optB88-vdW single point on a slab, with a search for lower electronic states, 2 runs (108 to 117 atoms): 45 to 265 s each on 16 vCPUs (AMD EPYC, Intel Xeon).", "RPBE single point on a slab, with a search for lower electronic states, 2 runs (108 to 117 atoms): 34 to 45 s each on 16 vCPUs (AMD EPYC).", "rev-vdW-DF2 force constants of an adsorbate by finite differences in the DFT code, 2 runs (117 atoms): 430 to 518 s each on 16 vCPUs (AMD EPYC)."]}